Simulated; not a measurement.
{"film": "amorphous In–Ga–Zn oxide (In:Ga:Zn = 10:1:1)", "defect": "an oxygen vacancy", "method": "Plane-wave PAW DFT in VASP 6.6.1, with the potentials In_d, Ga_d_GW, Zn, O and H, at 450 eV, in a periodic amorphous cell of about 72 metal atoms, made self-consistent at the one k-point (¼, ¼, ¼). Each run begins with a rough one in PBEsol, which in a charged cell gives a BRMIX warning, as it starts from neutral atoms. Every run is a single point at a structure that r²SCAN relaxed in our DFT code, in a cell that a learned potential had quenched. A defect's structure is a minimum from a search about one site. It needn't be the lowest there, nor its charge the stable one. The cell has one defect for about 100 O, and a uniform background cancels any charge. Its O are matched to the perfect film's by the least movement, which also names any vacant site, and a distance from the defect is from the nearest of that site and its H. r²SCAN and LAK are meta-GGAs, and HSE06 is a screened hybrid. A quadrupole coupling, as NMR sees it, is C_Q = eQV_zz/h, where V_zz is the largest principal value in size of the electric field gradient at the nucleus, with the atoms at rest and no spin. η is that tensor's asymmetry, from 0 to 1, and near 1 the sign of C_Q means little. Q is 2.85783 for ²H, −25.58 for ¹⁷O, 772 for ¹¹⁵In, 107 for ⁷¹Ga and 122 for ⁶⁷Zn, in mb (Pyykkö, Mol. Phys. 116, 1328, 2018), the last good to 8%. The cores are frozen, so their polarisation is left out. The atoms described are any H, any hydroxyl's O, the nearest metal to any H on metal and, where electrons are trapped, the nearby metal or pair of metals whose spheres gain most s electrons in r²SCAN. Beside an H, those must also match the metals that hold the electrons in our DFT code. If that leaves no O or no metal, the most changed one is added, which is that within 4 Å whose 1s level the defect moves most, up or down. In, Ga and Zn count as bonded to O within 2.65, 2.35 and 2.5 Å, and to H within 2.45, 2.2 and 2.25, and H to O within 1.3.", "film's_making": "The film is modelled by 7 cubic, periodic and stoichiometric cells of 177 atoms, with no surface and no hydrogen of their own. A learned potential cooled each from a melt, at 30 K/ps from 1,900 to 700 K, at no pressure. Most compositions were cooled more slowly, but those like this one then tend to crystallise. 1 more of this film's cells was dropped for beginning to crystallise. r²SCAN relaxed the cells to zero pressure, though a cube keeps a shear stress of about 1 GPa, and aged them: it put a vacancy (neutral, and +2) or a proton at each O, or a hydride beside each metal atom, relaxed, undid that and relaxed again, and kept any form that was over 0.04 eV lower with no O–O or metal–metal bond. A wider search can still find lower ones. A sputtered or ALD film isn't made so, and its structure may differ.", "known_errors": "Against PySCF's r²SCAN with all electrons in 11 small molecules, the gradients at In, Ga and Zn were on average 10 to 12% too small with the usual potentials, and 2 to 4% with semicore ones, which free the next s and p shells. With either they were about 4% too small at O, and 3% too large at H. In four cells of amorphous InGaZnO₄, semicore potentials raised In's by 10%, Ga's by 9% and Zn's by 4%. No value here is corrected for that. In five defects' cells with the usual potentials, a cutoff of 600 eV or four k-points moved an element's in r²SCAN by under 1% on average. No larger cell was tried, and no second code has repeated a film.", "lab_check": "Against seven measured couplings of Zn, Ga and O in crystalline oxides and hydroxides, r²SCAN's median miss was 20%, which misses our bar of 15%, LAK's 20% and HSE06's 18%. r²SCAN's were 20 to 26% too small at three Ga, 43% at the one Zn, and up to 17% too large at three O. With semicore potentials, which we tried afterwards, its median miss was 18%. We found none at In or H, or in a film.", "series": "Quadrupole couplings: oxygen vacancies in amorphous In–Ga–Zn oxide (In:Ga:Zn = 10:1:1)", "cell": {"name": "cell 3, site 150", "atoms_with_no_defect": "In60 Ga6 Zn6 O105", "side_Å": 13.24, "film's_density_g/cm³": 6.57}, "charge": "0", "metals_about_the_vacant_site_in_the_perfect_film": "In2Zn", "atoms_within_4_Å_of_the_defect_or_described_below,_by_their_numbers_in_this_cell,_xyz_in_Å": "the vacant site: 0.00 0.00 0.00; In 26: 0.08 -1.47 0.93; In 13: -1.37 1.23 0.21; Zn 70: 0.24 -0.36 -2.08; O 118: 0.55 2.17 -1.33; O 82: -1.69 -0.72 -2.06; O 156: 2.29 0.04 -1.64; O 124: 0.04 2.39 1.61; O 153: -2.76 -0.07 1.26; O 74: 1.59 -2.76 0.26; O 163: -1.12 -3.05 -0.38; O 78: 0.95 -0.87 3.02; O 158: 2.63 1.48 1.50; O 110: 0.93 -2.26 -2.33; In 21: 0.96 1.17 3.08; In 19: 1.62 3.05 0.35; O 146: -2.42 2.12 -1.54; O 127: -1.16 -2.54 2.33; O 147: -1.44 0.80 3.50; In 34: 3.86 0.57 -0.19; O 98: 0.69 0.69 -3.82", "about_this_form": ["In r²SCAN this form's highest filled level lies over the conduction edge or within 0.3 eV of it, so in a larger cell the band may take its electrons.", "The perfect film here is a lower form of the cell, to which the search for this defect led."], "nuclei": [{"nucleus": "¹⁷O of atom 118", "is": "the most changed O within 4 Å", "neighbours_(and_how_many_O_each_metal_has)": "In at 2.08 Å (6 O), In at 2.18 Å (6 O), In at 2.26 Å (6 O), In at 2.63 Å (5 O)", "from_the_defect_Å": 2.6, "in_the_perfect_film": "In at 2.04 Å (5 O), In at 2.14 Å (6 O), In at 2.17 Å (6 O)", "moved_from_there_Å": 0.2, "in_the_perfect_film_in_r²SCAN": {"C_Q_MHz": 2.57, "η": 0.41}, "C_Q_MHz": {"r²SCAN": 1.1, "LAK": 1.05, "HSE06": 1.13}, "η": {"r²SCAN": 0.34, "LAK": 0.37, "HSE06": 0.38}}, {"nucleus": "¹¹⁵In of atom 26", "is": "a metal with a share of the trapped electrons", "neighbours": "O at 2.09, 2.15, 2.34 and 2.37 Å; nearest metal Zn at 3.14 Å", "from_the_defect_Å": 1.75, "in_the_perfect_film": "O at 2.03, 2.06, 2.09, 2.22 and 2.35 Å; nearest metal Zn at 3.08 Å", "moved_from_there_Å": 0.28, "s_electrons_gained_in_r²SCAN": 0.1, "in_the_perfect_film_in_r²SCAN": {"C_Q_MHz": 230, "η": 0.34}, "C_Q_MHz": {"r²SCAN": 209, "LAK": 219, "HSE06": 226}, "η": {"r²SCAN": 0.52, "LAK": 0.6, "HSE06": 0.59}}, {"nucleus": "¹¹⁵In of atom 13", "is": "a metal with a share of the trapped electrons", "neighbours": "O at 2.18, 2.22, 2.24, 2.30 and 2.63 Å; nearest metal In at 3.15 Å", "from_the_defect_Å": 1.86, "in_the_perfect_film": "O at 2.04, 2.15, 2.16, 2.17 and 2.29 Å; nearest metal In at 3.17 Å", "moved_from_there_Å": 0.19, "s_electrons_gained_in_r²SCAN": 0.05, "in_the_perfect_film_in_r²SCAN": {"C_Q_MHz": -281, "η": 0.17}, "C_Q_MHz": {"r²SCAN": -97, "LAK": -110, "HSE06": -110}, "η": {"r²SCAN": 0.74, "LAK": 0.64, "HSE06": 0.72}}], "other_atoms_within_4_Å": {"columns": "the atom (and its neighbours), its distance from the defect in Å, C_Q in MHz in the perfect film in r²SCAN, the same here in r²SCAN, LAK and HSE06, and η here in r²SCAN", "rows": ["Zn 70 (4 O, was 5 O) 2.13 13.4 19.1 19.4 19.1 0.80", "O 82 (In2Zn) 2.76 4.89 4.68 4.39 5.00 0.78", "O 156 (In3Zn) 2.82 2.71 1.71 1.62 1.88 0.58", "O 124 (In4) 2.88 -0.78 -1.00 -0.92 -0.98 0.56", "O 153 (In2Ga) 3.04 3.92 3.86 3.65 3.94 0.69", "O 74 (In3) 3.19 -2.87 -3.74 -3.49 -3.82 0.58", "O 163 (In3Zn) 3.27 2.61 2.00 1.83 2.24 0.14", "O 78 (In3) 3.28 4.25 3.97 3.60 4.25 0.63", "O 158 (In4) 3.37 2.10 2.12 1.95 2.25 0.50", "O 110 (In2Zn2) 3.38 1.32 1.36 1.29 1.45 0.35", "In 21 (6 O) 3.43 -255 -272 -271 -288 0.51", "In 19 (6 O) 3.47 -72 -86 -85 -91 0.88", "O 146 (In4, was In3) 3.56 4.70 4.86 4.53 5.15 0.69", "O 127 (In3Zn) 3.64 1.93 1.93 1.71 2.08 0.37", "O 147 (In4) 3.86 1.75 1.91 1.83 1.97 0.67", "In 34 (6 O) 3.91 255 242 239 257 0.53", "O 98 (In3Zn) 3.95 -1.84 -1.55 -1.50 -1.61 0.77"]}, "run_times": ["r²SCAN ground state, with core levels and field gradients, in VASP, 2 runs (176 to 177 atoms): 674 to 779 s each on 16 vCPUs (AMD EPYC, Intel Xeon).", "LAK ground state, with core levels and field gradients, in VASP (176 atoms): 1,121 s on 16 vCPUs (AMD EPYC).", "HSE06 ground state, with core levels and field gradients, in VASP (176 atoms): 3,083 s on 16 vCPUs (AMD EPYC)."]}